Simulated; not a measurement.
{"formula": "RhCuAl2", "space_group": "P4/mmm", "property": "optical response and colour of a metal", "method": {"name": "r²SCAN", "program": "dft", "known_error": "In our tests on 21 metals, its reflectance near 633 nm missed the measured one by 4 percentage points in the median, but by 19 to 28 in copper, TiN and AuAl₂, and in an earlier test by 38 in VN."}, "notes": ["The spectrum is that of independent particles, without local fields or spin–orbit coupling. The free electrons' damping isn't calculated, but taken as 0.1 eV. The transitions between bands are smeared by 0.1 eV, and their lifetimes, which would smooth peaks and dips, are left out.", "A reflectance is a flat surface's at normal incidence, and the colour is that of its mirror reflection in daylight. They and ε are means over polarisations. The film is free-standing and has that mean ε, and the sunlight is AM1.5G. The sphere is far smaller than the wavelength, and a value for a range is a mean over photon energy. The dip is the lowest clear local minimum from 390 to 750 nm, and its place is only rough.", "r²SCAN puts the filled d bands of Cu too high, so any transitions from them begin too low, in a true metal by some tenths of an eV.", "The lowest plasmon is taken as the first energy at which ε₁ rises through zero with an ε₂ under 2, or under 5 if that zero is sharp. The strongest peak of energy loss can lie far higher. Over 8 eV ε₁ often grazes zero, so the plasmon can be many eV wide, and another zero could have counted. Its energy hasn't been tested against measurement."], "structure": {"cell": {"a": 4.191, "c": 2.987}, "sites": [["Rh", "1a", 0, 0, 0], ["Cu", "1c", 0.5, 0.5, 0], ["Al", "2e", 0, 0.5, 0.5]], "relaxed_in": "r²SCAN", "starting_structure": "a calculated one from the Alexandria database"}, "values": {"unscreened_plasma_energy_of_free_electrons_eV": 6.54, "least_unscreened_plasma_energy_over_polarisations_eV": 5.37, "polarisation_of_plasmon_and_onset": "across c", "lowest_plasmon_eV": 19.08, "interband_onset_eV": null, "reflectance_percent": {"450 nm": 35, "550 nm": 36, "633 nm": 68, "650 nm": 71}, "permittivity_at_633_nm": {"ε1": -7.5, "ε2": 5.3}, "dip_in_reflectance": {"wavelength_nm": 510, "reflectance_percent": 32}, "interband_ε2": {"0.5 eV": 52, "0.75 eV": 33, "1 eV": 25, "1.25 eV": 13, "1.5 eV": 9.5, "2 eV": 4.5, "3 eV": 11, "5 eV": 7.7}, "plasmonic_quality_−ε1/ε2_at_633_nm": 1.4, "colour_CIELAB": {"L*": 71, "a*": 20, "b*": 8, "C*": 22}, "sunlight_absorbed_by_an_opaque_piece_percent": 35, "daylight_through_a_10_nm_film_percent": 58, "width_of_hyperbolic_range_eV": 0.0, "absorption_of_a_small_sphere_in_water_um2_per_um3": {"400 to 700 nm": 25, "700 to 1350 nm": 4.7}, "mean_interband_ε2_from_800_to_2500_nm": 24}, "ground_state": {"method": "r²SCAN", "program": "dft", "energy_above_hull_meV_per_atom": 63, "magnetic_order": "none"}, "notes_on_the_results": {"notes": ["The free electrons' plasma energy is 6.54 eV (7.0 across c and 5.4 along c). The plasmon is given for light polarised across c, where the crystal conducts best. That polarisation's ε₁ first rises through zero at 2.44 eV, but with an ε₂ of 6.7 that is too damped to count as a plasmon. The lowest zero that is sharp, or has little loss, is the plasmon at 19.08 eV. By axis, the lowest plasmons are: none under 8 eV (a zero at 2.44 eV is too damped) across c and 2.11 eV along c.", "Up to 8 eV, the mean ε₂ of the transitions between bands has local peaks of 12 at 3.3 eV and 10 at 5.3 eV. For light polarised across c, the ε₂ of the transitions between bands is already over 1 at 0.3 eV, the lowest energy that is looked at, so no onset is given. A clear window, in which it stays under 1 just above the plasmon, is looked for only where the plasmon lies under 5 eV.", "At 633 nm, by axis, ε is −9.0 + 6.2i across c and −4.5 + 3.7i along c. Depending on the polarisation, it reflects 72% across c and 62% along c, a contrast of 10 points.", "Between 0.5 and 5 eV, a small sphere of it in water absorbs with its most prominent peak at 2.03 eV, where its cross-section for each volume is 39 μm² per μm³ and ε is −2.4 + 2.9i for the polarisation that absorbs most. The sphere's plasmon needs ε₁ near −3.5 and a small ε₂.", "From 5.48 eV to 6.71 eV, ε₁ is negative for one polarisation and positive for another, and that is the widest of several such stretches. But to count as hyperbolic it has to be larger in size than ε₂ in both, and no such range is 0.05 eV wide. Within that stretch it comes nearest at 5.91 eV, where ε is −1.4 + 8.1i across c and 1.3 + 7.6i along c.", "The remaining notes are on the crystal's structure and ground state.", "The crystal lies 63 meV per atom above another structure of this formula, one built by analogy with a form of IrCuAl₂, in space group Cmme."]}, "run_times": {"this_property": ["r²SCAN single point with independent-particle optics (4 atoms, 1,152 k-points, 576-point k-mesh for the optics, 45 bands, k·p interpolation between the k-points): 30 s on 4 vCPUs (Intel Xeon)."]}}